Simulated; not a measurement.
{"formula": "Pt5Al", "space_group": "Cmmm", "property": "Bader charges", "method": {"name": "r²SCAN, with Bader's analysis of the density", "program": "our DFT code", "known_error": "In our tests on over 100 crystals, our DFT code's and VASP's mean charges of an element differed by 0.01 e in the median, and by about 0.3 e at most, in perchlorates, where our DFT code's match a calculation with all the electrons."}, "notes": ["Sites are numbered by element in the order of the structure's list, and are given only where an element's atoms differ by 0.05 e or more.", "A Bader charge is not an oxidation state: in a salt it's usually smaller, and in an alloy it also counts how the atoms share the space.", "Our own script averages the atoms' charges, and gives any maximum of the density on a bond between two like atoms of a non-metal or metalloid to those atoms.", "Electrons between the atoms, as in an electride, count as an atom's unless the density has a maximum there.", "The values leave out spin–orbit coupling."], "values": {"mean_charges_e": {"Pt": -0.45, "Al": 2.24}, "charges_of_unlike_sites_e": {"Pt1": -0.57, "Pt2": -0.37, "Pt3": -0.46}, "mean_basin_volumes_Å3": {"Pt": 17.0, "Al": 4.8}}, "structure": {"cell": {"a": 3.896, "b": 11.71, "c": 3.927}, "sites": [["Pt", "2a", 0, 0, 0], ["Pt", "4i", 0, 0.3341, 0], ["Pt", "4j", 0, 0.1582, 0.5], ["Al", "2c", 0.5, 0, 0.5]], "relaxed_in": "r²SCAN", "starting_structure": "a calculated one from the Alexandria database"}, "ground_state": {"method": "r²SCAN", "program": "our DFT code", "energy_above_hull_meV_per_atom": 6, "magnetic_order": "none"}, "run_times": {"this_property": ["Our DFT code, r²SCAN single point with Bader charges (6 atoms, 972 k-points): 19 s on 4 vCPUs (AMD EPYC)."]}}